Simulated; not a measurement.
{"material": "amorphous Hf₇₁Al₂₂Ti₇ oxide", "family": "amorphous high-κ oxides", "design": {"base": "Hf", "second": "Al", "second_percent": 22, "third": "Ti", "third_percent": 7, "fourth": null, "fourth_percent": 0, "nitrogen": 0}, "nominal_atomic_percent": {"Al": 7.61, "Hf": 24.57, "O": 65.4, "Ti": 2.42}, "method": "One cell of this glass, which learned potentials quenched from the melt and DFT then relaxed. One cell's values scatter about the glass's. Springs kept the hot anions from pairing. So fast a quench leaves more disorder than a real glass has, and the composition may really crystallise or unmix. VASP then calculated the cells in r²SCAN+rVV10 at one k-point, without spin. A cell counts as relaxed if no force is over 0.15 eV/Å. A learned potential proposes how the ions follow a strain or a field, and directions in which it slides are pinned. That can leave one cell's modulus a fifth too high. The moduli are Voigt's averages, an upper bound. Neighbours are counted within 1.32 times the cation's usual distance to its three nearest anions, and their means are over the cations. The mean bond length averages each kind of bond's median. The formation energy is from the elements' crystals and molecules, whose runs had their own cutoff and k-meshes, with no correction. The electrons' responses are plain r²SCAN's. The spectrum is of independent electrons on a finer mesh, with the empty bands raised by HSE06's shift. Tauc's line is fitted where α is 30,000 to 200,000 per cm, and no gap is given where it ends well below the cells' lowest transitions. The index is at 633 nm, from ε∞ in a finite field, with that spectrum's dispersion.", "check_against_measurements": {"summary": "Against measurements on dense films and bulk glasses of oxides and oxynitrides, this method's mean error, and its root-mean-square error in a change, were: density 1% low and 5% (45 cases); Young's modulus 18% low and 21% (29 cases); index 1% high and 3% (34 cases); dielectric constant κ 3% low and 37% (76 cases); Tauc gap 13% low and 23% (31 cases, and 1 with no value). Over amorphous materials of all sorts, they were 1% high and 2% for 50 bond lengths, and 1% high and 13% for 53 coordination numbers. No formation energy or thermal conductivity was compared.", "properties": {"density": {"bar": "met", "least_change_taken_as_resolved": "12%"}, "Young's modulus": {"bar": "missed, with an error in a change of 21% (23% among films), against a bar of 11% and 64% for predicting no change", "least_change_taken_as_resolved": "26%"}, "refractive index": {"bar": "missed, with an error in a change of 4.1% among films, against a bar of 3.5% and 19% for predicting no change", "least_change_taken_as_resolved": "7%"}, "dielectric constant κ": {"bar": "missed, with an error in a change of 37% (45% among films), against a bar of 15% and 90% for predicting no change", "least_change_taken_as_resolved": "57%"}, "Tauc gap": {"bar": "missed, with an error in a change of 23%, against a bar of 9% and 39% for predicting no change", "least_change_taken_as_resolved": "26%"}, "mean bond length": {"bar": "missed, with an error in a change of 2.7% among films, against a bar of 2% and 22% for predicting no change", "least_change_taken_as_resolved": "4%"}, "mean coordination number": {"bar": "missed, with an error in a change of 13% (15% among films), against a bar of 10% and 69% for predicting no change", "least_change_taken_as_resolved": "17%"}}}, "atoms_in_the_cell": {"Al": 6, "Hf": 24, "O": 63, "Ti": 3}, "density_g_per_cm3": 7.844, "youngs_modulus_gpa": 136.526, "mean_coordination": 5.788, "mean_bond_length_angstrom": 2.039, "formation_energy_ev_per_atom": -3.583, "bulk_modulus_gpa": 121.93, "shear_modulus_gpa": 51.975, "failures": [], "structure_from_the_learned_potential": {"cubic_cell_side_angstrom": 10.634, "positions_angstrom": {"Al": [[7.781, 2.841, 9.882], [10.261, 3.279, 9.232], [5.475, 5.279, 10.317], [10.006, 6.277, 9.588], [2.22, 1.45, 8.77], [2.965, 1.283, 5.061]], "Hf": [[2.693, 0.969, 1.692], [6.082, 9.852, 5.44], [9.44, 10.05, 1.323], [8.864, 7.849, 3.818], [3.789, 4.048, 7.286], [9.553, 3.517, 4.482], [7.493, 7.766, 0.107], [4.84, 2.199, 9.883], [8.863, 7.812, 7.047], [2.641, 9.451, 6.508], [7.635, 2.551, 6.92], [7.118, 0.094, 8.758], [1.984, 3.834, 4.198], [1.762, 5.31, 0.773], [4.797, 9.161, 2.546], [4.074, 6.964, 4.781], [6.459, 1.508, 2.099], [5.535, 7.399, 7.772], [1.381, 8.769, 9.497], [4.775, 4.554, 2.26], [1.649, 8.191, 3.039], [1.084, 6.27, 6.471], [7.875, 4.988, 1.804], [10.437, 0.692, 7.022]], "O": [[9.376, 1.923, 5.783], [5.086, 0.157, 9.206], [2.946, 2.933, 5.712], [8.758, 7.589, 9.133], [0.663, 2.141, 8.348], [8.003, 4.132, 5.599], [6.186, 6.653, 9.498], [1.732, 7.932, 7.54], [5.994, 0.072, 3.548], [10.005, 9.456, 7.204], [10.509, 9.621, 10.33], [3.793, 5.392, 0.475], [5.507, 8.509, 0.74], [1.06, 6.493, 2.209], [8.702, 3.598, 8.439], [1.256, 3.282, 1.157], [0.6, 0.702, 1.611], [9.432, 2.519, 0.011], [4.048, 8.281, 8.929], [10.069, 7.27, 5.366], [4.099, 0.1, 5.631], [10.137, 6.25, 7.735], [3.596, 7.449, 2.836], [2.653, 9.44, 0.292], [6.792, 1.522, 0.126], [6.556, 2.218, 8.611], [9.281, 3.727, 2.478], [7.955, 8.892, 5.221], [6.842, 8.979, 7.658], [0.975, 6.982, 10.214], [5.637, 8.233, 4.101], [8.841, 6.175, 0.498], [2.857, 1.536, 10.373], [3.626, 2.183, 8.093], [7.158, 6.559, 6.612], [2.588, 5.621, 5.079], [0.256, 4.724, 9.937], [2.84, 4.613, 2.632], [4.759, 4.155, 9.115], [6.588, 3.425, 2.754], [4.679, 0.254, 1.311], [8.796, 1.031, 8.202], [10.415, 9.007, 2.919], [6.812, 0.736, 6.494], [7.844, 9.743, 10.362], [6.062, 5.922, 1.441], [6.936, 4.165, 0.014], [2.135, 5.017, 7.642], [3.016, 1.943, 3.423], [4.49, 8.436, 6.285], [5.8, 3.609, 6.446], [8.138, 6.025, 3.518], [8.472, 0.996, 2.143], [5.262, 5.368, 4.163], [0.316, 4.614, 5.229], [2.149, 8.129, 4.991], [0.474, 2.549, 3.635], [1.924, 10.439, 8.219], [4.746, 5.892, 6.641], [8.161, 8.497, 1.934], [4.658, 2.786, 1.237], [1.519, 0.405, 5.717], [2.843, 9.896, 2.872]], "Ti": [[6.426, 5.12, 5.627], [4.367, 9.457, 10.252], [10.452, 2.404, 1.687]]}}, "structure_relaxed_by_dft": {"cubic_cell_side_angstrom": 10.582, "positions_angstrom": {"Al": [[7.774, 2.818, 9.841], [10.233, 3.226, 9.172], [5.453, 5.259, 10.283], [9.876, 6.221, 9.562], [2.201, 1.287, 8.739], [3.006, 1.329, 5.056]], "Hf": [[2.805, 1.247, 1.73], [6.05, 9.763, 5.491], [9.482, 9.983, 1.289], [8.954, 7.806, 3.797], [3.698, 4.027, 7.347], [9.444, 3.553, 4.372], [7.448, 7.802, 0.102], [4.87, 2.131, 9.829], [8.744, 7.734, 6.993], [2.509, 9.38, 6.283], [7.629, 2.576, 6.877], [7.183, 0.071, 8.636], [1.971, 3.877, 4.265], [1.746, 5.269, 0.721], [4.846, 9.2, 2.575], [3.933, 6.99, 4.693], [6.58, 1.452, 2.164], [5.358, 7.39, 7.775], [1.575, 8.598, 9.423], [4.653, 4.523, 2.255], [1.775, 8.377, 2.564], [0.968, 6.128, 6.544], [7.814, 4.979, 1.78], [10.408, 0.69, 6.947]], "O": [[9.352, 1.988, 5.707], [5.211, 0.104, 9.181], [2.853, 2.924, 5.819], [8.675, 7.596, 9.07], [0.717, 2.112, 8.327], [7.86, 4.118, 5.486], [6.07, 6.697, 9.495], [1.709, 7.84, 7.389], [6.046, 0.062, 3.605], [9.811, 9.444, 7.077], [0.072, 9.444, 10.357], [3.754, 5.395, 0.457], [5.517, 8.607, 0.704], [1.069, 6.602, 2.024], [8.674, 3.608, 8.398], [1.472, 3.074, 1.024], [0.692, 0.694, 1.642], [9.429, 2.372, 10.553], [3.851, 8.4, 8.955], [10.027, 7.2, 5.415], [4.09, 0.12, 5.664], [9.948, 6.107, 7.739], [3.655, 7.479, 2.738], [2.643, 8.955, 0.611], [6.782, 1.589, 0.205], [6.568, 2.174, 8.582], [9.187, 3.633, 2.338], [7.903, 8.762, 5.163], [6.727, 8.923, 7.572], [0.988, 6.837, 9.984], [5.572, 8.198, 4.154], [8.754, 6.202, 0.494], [2.986, 0.901, 10.262], [3.584, 2.14, 8.173], [6.998, 6.525, 6.635], [2.528, 5.617, 5.197], [0.12, 4.644, 10.051], [2.704, 4.701, 2.635], [4.756, 4.107, 9.107], [6.465, 3.383, 2.691], [4.775, 0.351, 1.348], [8.818, 1.11, 8.148], [10.424, 8.988, 2.9], [6.862, 0.725, 6.466], [7.928, 9.761, 10.305], [5.987, 5.875, 1.48], [6.929, 4.177, 10.567], [2.011, 4.907, 7.78], [3.177, 2.174, 3.505], [4.347, 8.372, 6.27], [5.718, 3.554, 6.488], [8.304, 5.937, 3.476], [8.533, 0.972, 2.202], [5.126, 5.311, 4.169], [0.253, 4.584, 5.225], [2.164, 8.225, 4.673], [0.505, 2.654, 3.521], [1.741, 10.32, 8.057], [4.622, 5.845, 6.702], [8.148, 8.468, 1.934], [4.33, 2.801, 1.13], [1.494, 0.478, 5.581], [3.001, 10.115, 2.923]], "Ti": [[6.261, 5.079, 5.668], [4.274, 9.575, 10.314], [10.483, 2.362, 1.617]]}}, "run_times": ["melt and quench on the learned potential PET-MAD-S 1.6 (with VASP's single points, to correct its pressure), 6 runs (96 to 104 atoms): 5,629 to 7,741 s each on 4 vCPUs (AMD EPYC).", "r²SCAN+rVV10 relaxation in VASP, 6 runs (96 to 104 atoms): 406 to 1,064 s each on 16 vCPUs (AMD EPYC, Intel Xeon).", "r²SCAN response to a field in VASP, 4 runs (101 to 104 atoms): 864 to 2,070 s each on 16 vCPUs (AMD EPYC, Intel Xeon).", "r²SCAN+rVV10 force constants in VASP, 4 runs (101 to 104 atoms): 651 to 1,044 s each on 16 vCPUs (AMD EPYC).", "r²SCAN+rVV10 elastic constants in VASP, 5 runs (96 to 104 atoms): 1,457 to 1,765 s each on 16 vCPUs (AMD EPYC).", "HSE06 levels in VASP, 4 runs (101 to 104 atoms): 242 to 286 s each on 16 vCPUs (AMD EPYC, Intel Xeon).", "r²SCAN optical spectrum in VASP, 4 runs (101 to 104 atoms): 586 to 1,066 s each on 16 vCPUs (AMD EPYC, Intel Xeon).", "r²SCAN+rVV10 elastic constants in VASP, with no result: 1,363 s on 16 vCPUs (Intel Xeon)."]}